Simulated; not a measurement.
{"material": "amorphous SiO₂/largely crystalline HfO₂ with an oxide layer of 75% Zr and 25% Sn", "family": "dipole layers between amorphous silica and largely crystalline hafnia", "design": {"dopant": "Zr", "codopant": "Sn", "share": 25}, "added_cations_1e14_per_cm2": {"Sn": 1.81, "Zr": 5.44}, "method": "Learned potentials made this structure. NEP89 quenched the two films, and PET-MAD relaxed them, and then, with every mass set to 25 u, melted the middle of the stack at 5000 K, held it at 3200 K for 4.5 ps, cooled it to 1400 K in 9 ps and then to 100 K, and relaxed it. r²SCAN at 500 eV (PAW, Γ point, dipole correction) then relaxed it for up to 12 steps, towards 0.12 eV/Å. Atoms tagged 0 stayed where the potentials put them, and those tagged 2 moved as one body. The undoped stacks' and crystalline oxides' values were calculated beforehand in the DFT code, with the same PAW files. A threshold shift is the vacuum step of a blank, which is the same stack with a layer of HfO₂, less this stack's.", "check_against_measurements": "This method missed its check: for six elements, differences between mean shifts were 0.32 V off, where 0.25 was allowed and predicting no change gives 0.44. That supports a large change's direction, and not its size. The other quantities are unchecked. No measured shift was compared for Sn. No measured shift was compared for Zr.", "limits": "There is no silicon channel, gate metal or fixed charge, and the layer was put at the interface by hand. The potentials have no explicit long-range electrostatics. PET-MAD's energies favour large dipoles more than r²SCAN's do, so it probably exaggerates differences between layers. The slab's free faces can set its gap. The melt's height is fixed by an assumed volume for each oxide, which the added thickness mostly repeats.", "note": "This is one small glass. Its step scatters from glass to glass by 0.6 to 1.2 V, depending on the layer, so only the mean of many is a prediction. A state's shares are as the DFT code divides it among the atoms, and another division would give other shares.", "zero_of_the_shifts": "The blank only adds HfO₂ to HfO₂, which should shift nothing, yet its vacuum step lies 0.26 ± 0.05 V from that of the stack with no layer, for an unknown cause. So the zero of these shifts is unsure by about that much, and those from the blank were mostly more negative than the measured ones. This layer's mean shift is negative from the blank and positive from the stack with no layer, so the calculation doesn't show which way it moves a threshold.", "threshold_shift_of_all_cells_V": {"mean": -0.15, "standard_error": 0.069, "cells": 124, "mean_from_the_stack_with_no_layer": 0.107}, "r2SCAN": {"vacuum_step_hafnia_less_silica_eV": -1.062, "slab_gap_eV": 4.145, "highest_filled_state_shares": {"O": 0.95, "Si": 0.0, "Hf": 0.03, "Sn": 0.0, "Zr": 0.01}, "lowest_empty_state_shares": {"O": 0.38, "Si": 0.05, "Hf": 0.01, "Sn": 0.03, "Zr": 0.54}, "threshold_shift_V": -0.4, "largest_force_left_eV_per_angstrom": 0.117, "dopants": {"Sn": {"effective_coordination_number": 4.95, "oxygen_bond_angstrom": 2.017, "share_of_its_oxygens_on_Si": 0.4, "share_of_its_oxygens_on_Hf": 0.4}, "Zr": {"effective_coordination_number": 4.73, "oxygen_bond_angstrom": 2.059, "share_of_its_oxygens_on_Si": 0.32, "share_of_its_oxygens_on_Hf": 0.64}}, "Si_O_Si_bridges": 40, "oxygens_on_one_Si": 16, "O_O_bonds": 0}, "structure_from_the_learned_potentials": {"cell_angstrom": [10.5, 10.5, 29.0], "elements": "O Si O O O O O O O O O O O Si Si Si O O Si Si O O O O Si Si O Si Si O Si O Si O O O O Si O Si Si O O O Si O O O O O Si O O O O O O O Si O Si O Si O O Si Si Si Si O O O Hf O O Hf Hf O O O O O O O O O O O O Hf O O O Hf O Hf O O O O O O Hf O Hf O O Hf Hf Hf O O Hf O O O Hf Hf O O O O Hf O Hf Hf O Hf O Hf O Hf O O Hf Hf O O O Hf O O O Hf O O O Sn O O O O Zr O O O O O Zr Zr O Sn Zr Zr O O Zr O", "tags": "011001110001000011001101111100011001001110000010100101100001111000110011111211222221112122211112112122211122112122221122112121221122211222111212111111111111111111111111", "positions_angstrom": [[9.02, 7.674, 5.966], [0.086, 0.103, 13.438], [2.976, 7.301, 10.764], [6.569, 7.898, 8.576], [5.704, 0.952, 7.618], [1.632, 0.927, 18.747], [7.458, 1.966, 11.573], [2.788, 1.553, 9.738], [7.184, 9.766, 6.028], [5.627, 4.313, 5.4], [6.888, 3.154, 7.285], [3.497, 2.856, 11.747], [9.786, 10.264, 5.926], [10.114, 6.482, 6.304], [3.222, 9.884, 6.246], [6.782, 3.162, 5.656], [0.577, 1.566, 12.787], [1.497, 5.203, 11.662], [4.653, 4.762, 6.666], [9.652, 3.538, 5.941], [5.712, 6.009, 10.289], [4.218, 7.477, 15.527], [3.261, 10.345, 7.798], [5.33, 2.691, 9.663], [5.766, 5.721, 11.884], [1.901, 7.825, 9.65], [1.851, 9.458, 9.66], [5.861, 4.753, 16.414], [9.175, 4.836, 8.563], [6.327, 1.685, 5.166], [5.993, 0.391, 6.094], [7.174, 10.27, 9.977], [7.256, 3.014, 12.87], [0.166, 2.249, 5.799], [3.303, 5.57, 6.241], [9.609, 6.313, 12.251], [5.41, 5.811, 7.632], [2.508, 6.942, 6.658], [6.234, 2.137, 13.808], [5.84, 0.567, 13.871], [7.707, 8.873, 9.286], [2.224, 7.022, 8.251], [3.272, 8.268, 6.166], [9.987, 6.098, 7.896], [8.67, 9.215, 6.457], [1.891, 0.118, 5.625], [8.29, 8.002, 10.493], [4.352, 3.371, 7.502], [1.485, 9.93, 13.945], [10.084, 5.055, 5.494], [0.534, 0.724, 6.328], [9.926, 4.703, 10.04], [1.067, 7.062, 5.947], [9.581, 0.243, 14.717], [6.521, 4.326, 12.242], [8.748, 9.251, 8.078], [8.274, 3.358, 5.085], [9.363, 3.619, 7.524], [5.638, 2.512, 8.091], [4.244, 0.469, 14.063], [6.631, 0.586, 11.251], [6.466, 6.975, 12.667], [0.034, 5.889, 11.014], [4.597, 10.316, 5.526], [0.81, 0.624, 7.958], [6.348, 6.304, 8.832], [4.147, 1.987, 10.57], [2.778, 6.364, 12.072], [2.168, 0.381, 8.848], [7.698, 5.417, 8.827], [5.0, 0.738, 11.116], [0.506, 7.204, 10.205], [2.072, 8.372, 14.905], [7.118, 6.045, 19.941], [7.177, 8.712, 20.179], [1.962, 0.719, 23.483], [2.012, 9.671, 19.736], [8.1, 1.227, 16.807], [3.71, 7.118, 23.914], [3.71, 9.925, 23.855], [7.209, 9.927, 23.863], [7.212, 1.868, 23.913], [3.711, 4.676, 23.86], [2.044, 5.833, 16.854], [3.711, 3.549, 20.32], [2.15, 3.584, 18.341], [8.951, 4.722, 21.907], [2.233, 7.119, 13.354], [8.96, 7.444, 22.099], [8.96, 0.722, 23.485], [5.459, 9.97, 21.901], [8.65, 9.165, 17.966], [8.019, 8.407, 14.232], [5.32, 9.951, 19.727], [0.134, 9.104, 20.245], [1.961, 5.97, 23.487], [0.257, 3.546, 20.238], [3.775, 5.957, 19.293], [8.95, 9.971, 21.901], [4.975, 0.586, 17.937], [7.209, 4.678, 23.868], [5.46, 4.722, 21.906], [5.462, 0.721, 23.486], [5.447, 3.108, 18.561], [5.511, 4.777, 19.725], [3.693, 8.684, 20.333], [3.711, 1.866, 23.913], [0.212, 3.307, 22.387], [0.304, 2.442, 18.491], [8.932, 5.012, 19.726], [1.958, 4.718, 21.904], [7.346, 3.552, 20.191], [3.713, 8.556, 22.384], [1.962, 2.192, 22.095], [5.461, 7.443, 22.101], [1.958, 9.967, 21.9], [0.204, 6.686, 17.273], [7.386, 2.252, 18.398], [0.209, 9.926, 23.852], [0.212, 7.118, 23.913], [3.717, 0.663, 20.129], [0.409, 8.064, 15.879], [0.212, 8.555, 22.383], [7.026, 3.61, 16.596], [7.211, 3.312, 22.39], [8.801, 10.028, 19.776], [7.212, 7.12, 23.915], [3.712, 3.307, 22.387], [1.95, 8.066, 18.381], [3.658, 2.072, 18.751], [0.213, 1.867, 23.912], [8.96, 5.972, 23.49], [5.463, 2.194, 22.101], [0.394, 5.917, 19.339], [7.177, 7.517, 18.384], [5.462, 5.971, 23.491], [8.961, 2.195, 22.099], [0.21, 4.676, 23.858], [8.857, 6.438, 18.187], [4.172, 0.361, 16.099], [6.976, 0.692, 19.654], [1.961, 7.441, 22.097], [7.071, 8.049, 16.42], [7.21, 8.561, 22.387], [5.247, 8.409, 18.325], [8.518, 3.377, 13.825], [3.178, 1.983, 16.626], [2.381, 3.874, 16.244], [0.41, 2.913, 16.475], [2.067, 3.784, 14.295], [2.991, 9.396, 16.459], [9.844, 5.37, 15.981], [6.156, 7.442, 14.754], [9.352, 1.308, 19.194], [5.866, 5.788, 17.733], [6.627, 10.25, 12.675], [9.018, 3.651, 18.172], [4.183, 5.614, 12.351], [1.735, 3.139, 12.584], [3.672, 7.342, 17.609], [6.25, 10.343, 15.301], [8.655, 8.074, 12.418], [9.034, 3.647, 15.814], [2.07, 5.004, 19.84], [4.335, 4.356, 16.189], [6.447, 5.568, 15.135], [8.255, 9.876, 15.971], [9.884, 9.651, 12.321]]}, "structure_after_r2SCAN": {"cell_angstrom": [10.5, 10.5, 29.0], "elements": "O Si O O O O O O O O O O O Si Si Si O O Si Si O O O O Si Si O Si Si O Si O Si O O O O Si O Si Si O O O Si O O O O O Si O O O O O O O Si O Si O Si O O Si Si Si Si O O O Hf O O Hf Hf O O O O O O O O O O O O Hf O O O Hf O Hf O O O O O O Hf O Hf O O Hf Hf Hf O O Hf O O O Hf Hf O O O O Hf O Hf Hf O Hf O Hf O Hf O O Hf Hf O O O Hf O O O Hf O O O Sn O O O O Zr O O O O O Zr Zr O Sn Zr Zr O O Zr O", "tags": "011001110001000011001101111100011001001110000010100101100001111000110011111211222221112122211112112122211122112122221122112121221122211222111212111111111111111111111111", "positions_angstrom": [[9.02, 7.674, 5.966], [0.152, -0.06, 13.357], [3.0, 7.275, 10.76], [6.569, 7.898, 8.576], [5.704, 0.952, 7.618], [1.671, 0.646, 18.626], [7.466, 1.898, 11.484], [2.789, 1.551, 9.737], [7.184, 9.766, 6.028], [5.627, 4.313, 5.4], [6.888, 3.154, 7.285], [3.549, 2.77, 11.772], [9.786, 10.264, 5.926], [10.114, 6.482, 6.304], [3.222, 9.884, 6.246], [6.782, 3.162, 5.656], [0.629, 1.401, 12.708], [1.544, 5.124, 11.567], [4.653, 4.762, 6.666], [9.652, 3.538, 5.941], [5.688, 5.949, 10.255], [4.251, 7.236, 15.446], [3.261, 10.345, 7.798], [5.328, 2.683, 9.662], [5.773, 5.615, 11.834], [1.921, 7.815, 9.658], [1.866, 9.447, 9.658], [5.884, 4.482, 16.282], [9.175, 4.836, 8.563], [6.327, 1.685, 5.166], [5.993, 0.391, 6.094], [7.201, 10.246, 9.902], [7.244, 2.898, 12.801], [0.166, 2.249, 5.799], [3.303, 5.57, 6.241], [9.654, 6.228, 12.223], [5.41, 5.811, 7.632], [2.508, 6.942, 6.658], [6.208, 1.995, 13.705], [5.906, 0.402, 13.794], [7.722, 8.842, 9.27], [2.224, 7.022, 8.251], [3.272, 8.268, 6.166], [9.987, 6.098, 7.896], [8.67, 9.215, 6.457], [1.891, 0.118, 5.625], [8.29, 7.938, 10.455], [4.352, 3.371, 7.502], [1.539, 9.758, 13.88], [10.084, 5.055, 5.494], [0.534, 0.724, 6.328], [9.944, 4.664, 10.013], [1.067, 7.062, 5.947], [9.641, 0.057, 14.625], [6.522, 4.221, 12.183], [8.748, 9.251, 8.078], [8.274, 3.358, 5.085], [9.363, 3.619, 7.524], [5.638, 2.512, 8.091], [4.318, 0.18, 13.95], [6.647, 0.519, 11.182], [6.49, 6.862, 12.603], [0.081, 5.833, 10.982], [4.597, 10.316, 5.526], [0.81, 0.624, 7.958], [6.348, 6.304, 8.832], [4.173, 1.932, 10.561], [2.801, 6.266, 12.016], [2.168, 0.381, 8.848], [7.698, 5.417, 8.827], [5.017, 0.651, 11.034], [0.53, 7.17, 10.202], [2.077, 8.2, 14.858], [7.145, 5.754, 19.814], [7.22, 8.42, 20.052], [1.991, 0.413, 23.348], [2.039, 9.387, 19.606], [8.235, 1.009, 16.707], [3.74, 6.812, 23.779], [3.74, 9.619, 23.72], [7.239, 9.621, 23.728], [7.242, 1.562, 23.778], [3.741, 4.37, 23.725], [2.063, 5.561, 16.751], [3.73, 3.254, 20.188], [2.18, 3.299, 18.211], [8.981, 4.416, 21.772], [2.217, 6.955, 13.315], [8.99, 7.137, 21.964], [8.99, 0.415, 23.35], [5.489, 9.664, 21.766], [8.71, 8.881, 17.851], [8.046, 8.239, 14.17], [5.361, 9.664, 19.602], [0.171, 8.806, 20.114], [1.991, 5.664, 23.352], [0.305, 3.253, 20.102], [3.804, 5.659, 19.171], [8.98, 9.665, 21.766], [5.042, 0.323, 17.819], [7.239, 4.372, 23.733], [5.49, 4.416, 21.771], [5.492, 0.414, 23.351], [5.473, 2.838, 18.44], [5.535, 4.5, 19.598], [3.717, 8.394, 20.195], [3.741, 1.56, 23.778], [0.242, 3.0, 22.252], [0.327, 2.139, 18.364], [8.962, 4.721, 19.594], [1.988, 4.412, 21.769], [7.385, 3.26, 20.056], [3.743, 8.25, 22.249], [1.992, 1.885, 21.96], [5.491, 7.137, 21.966], [1.988, 9.66, 21.765], [0.221, 6.416, 17.152], [7.408, 1.97, 18.296], [0.239, 9.619, 23.717], [0.242, 6.812, 23.778], [3.758, 0.375, 20.0], [0.403, 7.847, 15.795], [0.241, 8.249, 22.248], [7.051, 3.346, 16.471], [7.241, 3.005, 22.255], [8.844, 9.744, 19.658], [7.242, 6.813, 23.78], [3.742, 3.001, 22.252], [1.982, 7.777, 18.254], [3.688, 1.79, 18.634], [0.243, 1.56, 23.777], [8.99, 5.666, 23.355], [5.493, 1.887, 21.966], [0.416, 5.632, 19.212], [7.222, 7.24, 18.263], [5.492, 5.665, 23.356], [8.991, 1.889, 21.964], [0.24, 4.37, 23.723], [8.876, 6.141, 18.055], [4.235, 0.12, 15.986], [7.017, 0.396, 19.532], [1.991, 7.134, 21.962], [7.079, 7.843, 16.321], [7.24, 8.254, 22.252], [5.284, 8.119, 18.22], [8.533, 3.196, 13.731], [3.216, 1.721, 16.497], [2.408, 3.608, 16.134], [0.461, 2.636, 16.352], [2.035, 3.638, 14.193], [3.046, 9.172, 16.388], [9.882, 5.091, 15.874], [6.173, 7.208, 14.679], [9.384, 1.033, 19.114], [5.894, 5.511, 17.601], [6.706, 10.143, 12.572], [9.056, 3.372, 18.042], [4.197, 5.513, 12.303], [1.725, 3.015, 12.48], [3.705, 7.063, 17.51], [6.348, 10.213, 15.22], [8.686, 7.977, 12.362], [9.073, 3.362, 15.724], [2.089, 4.708, 19.714], [4.356, 4.085, 16.054], [6.452, 5.327, 15.009], [8.336, 9.649, 15.877], [9.958, 9.499, 12.227]]}, "run_times": ["melt and quench of 2 cells with the learned potential PET-MAD, 64 runs (168 atoms): 4,384 to 7,392 s each on 4 vCPUs (AMD EPYC).", "r²SCAN relaxation, 128 runs (168 atoms): 112 to 1,447 s each on 16 vCPUs (AMD EPYC, Intel Xeon).", "HSE06 single point, 4 runs (168 atoms): 461 to 690 s each on 16 vCPUs (AMD EPYC, Intel Xeon)."]}